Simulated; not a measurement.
{"material": "amorphous Ca₀.₆Ga₀.₄O₁.₂ on monolayer MoS₂", "family": "amorphous insulators on monolayer channels", "design": {"channel": "MoS2", "host": "Ca", "guest": "Ga", "share": 0.4, "nitrogen": 0}, "what": "one cell of amorphous Ca₀.₆Ga₀.₄O₁.₂", "formula": "Ca33Ga22O66", "method": "Quenched from the melt with the learned potential PET-MAD, which also gave the vibrations, and relaxed with its cell in r²SCAN (our DFT code). The gap with vibrations is from one snapshot, so its difference from the gap at rest is noisy. A gap is at Γ. It passes over one filled level for every 20 anions, and up to as many empty ones that are spread over fewer than ten atoms. The optical permittivity is from r²SCAN in VASP.", "check_against_measurements": {"summary": "This method failed its check, against 20 barriers for holes by photoemission on MoS₂ and WS₂ of one or more layers. A change of insulator was 1.31 eV off (root mean square), where 0.5 was allowed and predicting no change gives 1.28. The values were 1.0 eV off, and the worst, one each of TiO₂ and ZnO, 2.5 eV. Three changes of channel on silica were 0.95 eV off, against 0.57. Six conduction edges by internal photoemission were from 0.4 eV too low to 1.4 eV too high. These figures are from before hydrogen was tethered to the anions in the melt. The channel's gap, which the barrier for electrons subtracts, is unchecked, as are the density, the permittivity and the bonds.", "properties": {}}, "caveats": ["By our own rule, a cell is partly crystallised if its cations' strongest Bragg peak is over half a perfect crystal's. Glassy ones have 0.15 to 0.4 of it, and some lie between.", "The hybrid's gaps of these glasses can miss those of real films by about 2 eV either way. Silica's is 9.9 eV against a measured 8.9 (Afanas'ev and Stesmans, 2000)."], "quench_ps": 13.8, "partly_crystallised": false, "density_g_cm3": 3.558, "optical_permittivity_zz": 3.107, "gap_ev": {"r2scan": 3.114, "hse06": 4.102, "dielectric_dependent_pbe0": 5.481, "dielectric_dependent_pbe0_with_vibrations": 5.378}, "cations": {"Ca": {"anions_around": 5.485, "median_bond_angstrom": 2.364}, "Ga": {"anions_around": 4.045, "median_bond_angstrom": 1.858}}, "largest_force_left_ev_angstrom": 0.032, "structure_from_learned_potential": {"lattice_angstrom": [[12.208, 0.0, 0.0], [0.0, 12.208, 0.0], [0.0, 0.0, 12.208]], "sites_fractional": [["O", 0.5852, 0.5899, 0.5957], ["Ca", 0.5829, 0.0459, 0.7401], ["O", 0.6295, 0.5631, 0.0581], ["O", 0.453, 0.399, 0.6165], ["Ca", 0.0695, 0.9809, 0.1103], ["O", 0.3489, 0.5674, 0.923], ["Ca", 0.5678, 0.3905, 0.0667], ["Ga", 0.0093, 0.2619, 0.6639], ["O", 0.7797, 0.1126, 0.9277], ["Ca", 0.5875, 0.0186, 0.4393], ["Ga", 0.9703, 0.5795, 0.0977], ["O", 0.5767, 0.2079, 0.4029], ["O", 0.4735, 0.0334, 0.59], ["Ga", 0.8393, 0.0153, 0.024], ["O", 0.7972, 0.1132, 0.3845], ["O", 0.8277, 0.6049, 0.6742], ["O", 0.6565, 0.0295, 0.2485], ["O", 0.9002, 0.1663, 0.6273], ["Ca", 0.9137, 0.706, 0.3032], ["Ca", 0.9772, 0.7225, 0.6431], ["O", 0.5783, 0.6456, 0.8226], ["O", 0.9617, 0.9619, 0.9533], ["O", 0.427, 0.5599, 0.4199], ["O", 0.993, 0.3594, 0.3558], ["O", 0.2056, 0.5563, 0.4431], ["Ca", 0.9549, 0.3584, 0.9192], ["Ga", 0.4436, 0.5374, 0.566], ["Ga", 0.7562, 0.8889, 0.6679], ["Ca", 0.6202, 0.4171, 0.691], ["Ca", 0.904, 0.0176, 0.5118], ["Ga", 0.1937, 0.7696, 0.1807], ["Ca", 0.4563, 0.2218, 0.5995], ["O", 0.5282, 0.3579, 0.8852], ["Ca", 0.1691, 0.623, 0.9287], ["Ca", 0.4397, 0.2658, 0.2523], ["Ga", 0.6348, 0.7712, 0.8947], ["O", 0.7313, 0.9143, 0.06], ["Ca", 0.5287, 0.7683, 0.6562], ["O", 0.3173, 0.6917, 0.2107], ["Ga", 0.6737, 0.1938, 0.2839], ["O", 0.3873, 0.7954, 0.8026], ["O", 0.8349, 0.8749, 0.3735], ["O", 0.5844, 0.8429, 0.3828], ["Ga", 0.3615, 0.9556, 0.5286], ["O", 0.5364, 0.7891, 0.007], ["Ga", 0.5188, 0.5246, 0.3073], ["O", 0.7625, 0.3722, 0.0081], ["Ca", 0.203, 0.1434, 0.6989], ["O", 0.7642, 0.4134, 0.5552], ["Ca", 0.8222, 0.4544, 0.3796], ["Ca", 0.2477, 0.7481, 0.6708], ["Ga", 0.7147, 0.7876, 0.4151], ["O", 0.94, 0.7329, 0.1027], ["O", 0.7914, 0.2908, 0.259], ["O", 0.7152, 0.0137, 0.5939], ["Ca", 0.7375, 0.2124, 0.5484], ["Ca", 0.7415, 0.5441, 0.9136], ["O", 0.0989, 0.7132, 0.7849], ["O", 0.6197, 0.2265, 0.6914], ["O", 0.4354, 0.4515, 0.2046], ["O", 0.847, 0.5291, 0.1836], ["O", 0.987, 0.5429, 0.9545], ["O", 0.0978, 0.7541, 0.3047], ["Ca", 0.4121, 0.2098, 0.9175], ["Ga", 0.2282, 0.2169, 0.1654], ["O", 0.1003, 0.15, 0.149], ["O", 0.9958, 0.4134, 0.6709], ["O", 0.3799, 0.8078, 0.554], ["Ga", 0.7278, 0.6205, 0.5627], ["Ga", 0.1104, 0.6684, 0.4344], ["O", 0.4418, 0.9674, 0.1355], ["Ca", 0.1724, 0.1706, 0.4208], ["Ca", 0.9528, 0.1835, 0.2727], ["Ca", 0.2697, 0.5208, 0.2757], ["O", 0.1181, 0.7816, 0.5353], ["O", 0.234, 0.0333, 0.5462], ["O", 0.9758, 0.6023, 0.4588], ["O", 0.9729, 0.345, 0.1127], ["Ga", 0.4252, 0.6524, 0.8268], ["O", 0.5901, 0.2271, 0.156], ["O", 0.8915, 0.0311, 0.1697], ["Ca", 0.4067, 0.9056, 0.9556], ["Ca", 0.9883, 0.7839, 0.9163], ["O", 0.5417, 0.663, 0.244], ["Ca", 0.4189, 0.7499, 0.3738], ["Ga", 0.7984, 0.7787, 0.0739], ["O", 0.1532, 0.7742, 0.0353], ["O", 0.3769, 0.9377, 0.3758], ["O", 0.0436, 0.2073, 0.8023], ["Ga", 0.8546, 0.4558, 0.6709], ["O", 0.0367, 0.0575, 0.3914], ["O", 0.7573, 0.6414, 0.4146], ["O", 0.7901, 0.4018, 0.7956], ["O", 0.7789, 0.7293, 0.9321], ["O", 0.3702, 0.5958, 0.6883], ["O", 0.201, 0.3405, 0.2573], ["O", 0.6577, 0.4747, 0.2853], ["O", 0.3051, 0.1387, 0.2832], ["Ca", 0.149, 0.9147, 0.4035], ["Ca", 0.5828, 0.847, 0.1905], ["Ca", 0.3732, 0.4155, 0.7854], ["Ca", 0.4498, 0.6307, 0.0833], ["O", 0.3448, 0.2443, 0.08], ["O", 0.6482, 0.87, 0.7766], ["O", 0.7428, 0.7371, 0.207], ["O", 0.3414, 0.2351, 0.7525], ["O", 0.1325, 0.261, 0.5741], ["O", 0.089, 0.5409, 0.1847], ["O", 0.7115, 0.7787, 0.5726], ["Ca", 0.6912, 0.2623, 0.8695], ["Ca", 0.0813, 0.4367, 0.5007], ["O", 0.5026, 0.056, 0.9073], ["Ga", 0.8254, 0.3758, 0.1409], ["Ca", 0.916, 0.0658, 0.7968], ["Ga", 0.7991, 0.9948, 0.2852], ["Ca", 0.5937, 0.0645, 0.0683], ["Ga", 0.3416, 0.9966, 0.2412], ["Ga", 0.0619, 0.3963, 0.2269], ["Ga", 0.6859, 0.5961, 0.1935], ["O", 0.9032, 0.8969, 0.6908], ["O", 0.211, 0.9219, 0.2138]]}, "structure_after_r2scan": {"lattice_angstrom": [[12.566, 0.034, 0.07], [0.034, 12.317, -0.025], [0.07, -0.025, 11.797]], "sites_fractional": [["O", 0.5863, 0.5906, 0.5911], ["Ca", 0.5884, 0.0458, 0.7404], ["O", 0.6369, 0.5697, 0.0523], ["O", 0.4607, 0.3996, 0.616], ["Ca", 0.0636, 0.985, 0.1221], ["O", 0.3451, 0.568, 0.9254], ["Ca", 0.582, 0.3979, 0.0669], ["Ga", 0.0097, 0.2597, 0.6607], ["O", 0.7792, 0.107, 0.9251], ["Ca", 0.6054, 0.0203, 0.4471], ["Ga", 0.9639, 0.579, 0.0962], ["O", 0.5793, 0.2076, 0.4074], ["O", 0.4798, 0.0326, 0.5858], ["Ga", 0.8409, 0.0138, 0.0251], ["O", 0.8049, 0.1098, 0.3937], ["O", 0.8243, 0.6003, 0.6781], ["O", 0.6602, 0.0388, 0.2508], ["O", 0.9052, 0.1635, 0.6265], ["Ca", 0.9138, 0.7115, 0.3079], ["Ca", 0.9786, 0.7156, 0.6418], ["O", 0.564, 0.6519, 0.8185], ["O", 0.9633, 0.9619, 0.9562], ["O", 0.4215, 0.5597, 0.4185], ["O", 0.9848, 0.3672, 0.3528], ["O", 0.2002, 0.5569, 0.4344], ["Ca", 0.9517, 0.3536, 0.9125], ["Ga", 0.4486, 0.5374, 0.5668], ["Ga", 0.7576, 0.8847, 0.675], ["Ca", 0.6216, 0.4155, 0.6936], ["Ca", 0.9066, 0.0097, 0.5139], ["Ga", 0.1957, 0.7705, 0.1739], ["Ca", 0.4663, 0.2228, 0.5935], ["O", 0.5344, 0.3599, 0.8847], ["Ca", 0.1653, 0.6121, 0.9315], ["Ca", 0.4323, 0.2655, 0.2394], ["Ga", 0.631, 0.7646, 0.8962], ["O", 0.737, 0.9151, 0.0691], ["Ca", 0.5301, 0.7714, 0.6545], ["O", 0.3156, 0.6916, 0.2049], ["Ga", 0.6657, 0.1994, 0.2789], ["O", 0.3761, 0.7981, 0.8109], ["O", 0.8271, 0.8758, 0.3719], ["O", 0.5818, 0.8451, 0.3882], ["Ga", 0.3652, 0.9577, 0.5318], ["O", 0.537, 0.7934, 0.0123], ["Ga", 0.5159, 0.5241, 0.3061], ["O", 0.7628, 0.37, 0.0099], ["Ca", 0.2075, 0.1559, 0.7059], ["O", 0.7635, 0.4075, 0.5534], ["Ca", 0.8151, 0.4549, 0.3777], ["Ca", 0.247, 0.7478, 0.6726], ["Ga", 0.7106, 0.785, 0.4087], ["O", 0.9329, 0.7303, 0.1032], ["O", 0.7858, 0.2883, 0.2613], ["O", 0.7225, 0.0125, 0.6028], ["Ca", 0.7458, 0.2121, 0.5505], ["Ca", 0.7662, 0.5435, 0.9153], ["O", 0.0989, 0.7031, 0.784], ["O", 0.6223, 0.2249, 0.6913], ["O", 0.4375, 0.4511, 0.1987], ["O", 0.8454, 0.5267, 0.1852], ["O", 0.9658, 0.54, 0.9477], ["O", 0.0979, 0.7595, 0.2989], ["Ca", 0.4222, 0.2133, 0.9191], ["Ga", 0.2221, 0.2165, 0.1667], ["O", 0.0969, 0.1518, 0.1614], ["O", 0.9904, 0.41, 0.668], ["O", 0.3816, 0.8108, 0.5597], ["Ga", 0.7258, 0.6252, 0.5674], ["Ga", 0.1122, 0.6719, 0.4303], ["O", 0.4506, 0.9723, 0.142], ["Ca", 0.1742, 0.1626, 0.4226], ["Ca", 0.9491, 0.186, 0.2835], ["Ca", 0.2699, 0.5193, 0.2667], ["O", 0.1223, 0.7825, 0.5368], ["O", 0.2423, 0.0379, 0.5563], ["O", 0.9793, 0.6134, 0.4632], ["O", 0.9705, 0.34, 0.1094], ["Ga", 0.4159, 0.6566, 0.8263], ["O", 0.5843, 0.2281, 0.1479], ["O", 0.891, 0.0392, 0.1718], ["Ca", 0.4109, 0.91, 0.9598], ["Ca", 0.995, 0.785, 0.917], ["O", 0.5408, 0.6632, 0.2458], ["Ca", 0.4163, 0.7494, 0.3738], ["Ga", 0.7959, 0.7777, 0.0743], ["O", 0.1434, 0.7639, 0.0305], ["O", 0.3524, 0.9269, 0.3753], ["O", 0.0425, 0.2088, 0.805], ["Ga", 0.8529, 0.4523, 0.667], ["O", 0.0417, 0.0496, 0.394], ["O", 0.7597, 0.6412, 0.4141], ["O", 0.7915, 0.3955, 0.7946], ["O", 0.7724, 0.7295, 0.9297], ["O", 0.3684, 0.5961, 0.6861], ["O", 0.1955, 0.3431, 0.2569], ["O", 0.6522, 0.4753, 0.2832], ["O", 0.3044, 0.1383, 0.2827], ["Ca", 0.1584, 0.9128, 0.4065], ["Ca", 0.5839, 0.8496, 0.1923], ["Ca", 0.3803, 0.4181, 0.7894], ["Ca", 0.4539, 0.6316, 0.079], ["O", 0.3327, 0.2435, 0.0746], ["O", 0.6453, 0.8689, 0.7802], ["O", 0.7392, 0.7369, 0.2125], ["O", 0.3467, 0.2413, 0.7538], ["O", 0.132, 0.2637, 0.5721], ["O", 0.0877, 0.5364, 0.1688], ["O", 0.7099, 0.7793, 0.5739], ["Ca", 0.6946, 0.2598, 0.8706], ["Ca", 0.08, 0.4388, 0.4964], ["O", 0.5044, 0.0572, 0.9076], ["Ga", 0.8292, 0.3737, 0.1426], ["Ca", 0.9196, 0.063, 0.796], ["Ga", 0.7981, 0.9997, 0.2859], ["Ca", 0.6006, 0.0613, 0.0645], ["Ga", 0.34, 0.9965, 0.2385], ["Ga", 0.06, 0.3958, 0.2213], ["Ga", 0.6837, 0.5988, 0.1956], ["O", 0.9016, 0.8894, 0.6936], ["O", 0.2174, 0.9232, 0.1929]]}, "run_times": ["r²SCAN and HSE06 on the channel in our DFT code, 2 runs (3 to 12 atoms): 8 to 30 s each on 16 vCPUs (AMD EPYC, Intel Xeon).", "melt, quench and vibrations of the glass with PET-MAD, 6 runs (121 atoms): 2,902 to 3,726 s each on 4 vCPUs (AMD EPYC).", "r²SCAN relaxation of the glass in our DFT code, 6 runs (121 atoms): 150 to 550 s each on 16 vCPUs (AMD EPYC, Intel Xeon).", "levels of the glass in our DFT code, once with HSE06 and twice with dielectric-dependent PBE0, 6 runs (121 atoms): 398 to 678 s each on 16 vCPUs (AMD EPYC, Intel Xeon).", "melt and quench of the film with PET-MAD, 16 runs (144 atoms): 1,840 to 4,546 s each on 4 vCPUs (AMD EPYC).", "relaxation of the sheet on the film with PET-MAD and D3, 16 runs (180 atoms): 439 to 1,030 s each on 4 vCPUs (AMD EPYC).", "r²SCAN+rVV10 relaxation of the stack in our DFT code, 16 runs (180 atoms): 79 to 200 s each on 16 vCPUs (AMD EPYC, Intel Xeon)."]}